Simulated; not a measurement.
{"material": "amorphous Dy₀.₉Al₀.₁O₀.₉₁N₀.₃₉ on GaN", "family": "amorphous insulators on GaN and silicon carbide", "design": {"channel": "GaN", "host": "Dy", "guest": "Al", "share": 0.1, "nitrogen": 0.3}, "what": "one periodic stack of amorphous Dy₀.₉Al₀.₁O₀.₉₁N₀.₃₉ and GaN(0001), with two interfaces", "formula": "Al5Dy42Ga120H18N141O48", "method": "Quenched from the melt with the learned potential PET-MAD, and partly relaxed in r²SCAN (our DFT code) with the channel's inner planes held. The barriers use this stack's line-up, HSE06 edges for the channel, and dielectric-dependent PBE0 edges for the vibrating glass. The channel is two mirrored halves, whose backs are capped with hydrogen and face each other across a gap.", "check_against_measurements": {"summary": "Barriers for holes were compared with 18 photoemission values from three groups, mostly of simple oxides on GaN. A change of insulator within one group's values was 0.63 eV off, against 1.03 eV for predicting no change, but among the metal oxides alone it was hardly better than predicting no change. Barriers for electrons failed the same check (1.6 eV off, no better than no change), and oxynitrides, the interface's own dipole and the other properties are unchecked.", "properties": {"barrier for holes": {"bar": "missed, with an error in a change of 0.63 eV, where 0.5 was allowed and predicting no change gives 1.03", "least_change_taken_as_resolved": "0.65 eV"}}, "failed": {"barrier for electrons": "an error in a change of 1.63 eV, against a bar of 0.50 and 1.60 for predicting no change"}}, "known_limit": "Against 12 measured cases on GaN and SiC, ten of this method's conduction edges were within about 0.8 eV, as often high as low. MgO's was about 3 eV too low, and that of an oxide of Al and Ti 1.5 eV too high. So a change in the barrier for electrons between insulators was no better than predicting none. Where our DFT code holds a lanthanide's 4f shell in the core, it uses pslibrary's PAW files with an added f projector. That projector was set by agreement with VASP, so a repeat in VASP isn't wholly independent.", "caveats": ["The learned potential treated Dy as Y. DFT has Dy with its 4f shell in the core, so the edges leave out any 4f levels.", "By our own rule, a cell is partly crystallised if its cations' strongest Bragg peak is over half a perfect crystal's. Glassy ones have 0.15 to 0.4 of it, and some lie between.", "The hybrid's gaps of these glasses can miss those of real films by about 2 eV either way. Silica's is 9.9 eV against a measured 8.9 (Afanas'ev and Stesmans, 2000), and MgO's barriers on GaN are 2.3 eV for holes and 0.1 for electrons, against a measured 1.2 and 2.8 (Supardan and colleagues, 2019)."], "quench_ps": 13.8, "partly_crystallised": false, "strongest_bragg_peak_of_the_cations": 0.433, "barriers_ev": {"electrons": 0.32, "holes": 0.019}, "r2scan_gap_at_one_k_point_ev": 1.166, "largest_force_left_ev_angstrom": 0.361, "structure_from_learned_potential": {"lattice_angstrom": [[9.567, 5.524, 0.0], [-9.567, 5.524, 0.0], [0.0, 0.0, 47.85]], "sites_fractional": [["Ga", 0.0187, 0.5048, 0.5836], ["Ga", 0.1631, 0.8299, 0.5859], ["Ga", 0.9981, 0.001, 0.5876], ["Ga", 0.166, 0.3536, 0.5845], ["Ga", 0.3175, 0.6557, 0.5846], ["Ga", 0.3336, 0.1737, 0.579], ["Ga", 0.5084, 0.5101, 0.5885], ["Ga", 0.6654, 0.848, 0.5881], ["Ga", 0.4906, 0.0002, 0.5893], ["Ga", 0.6656, 0.326, 0.5915], ["Ga", 0.8308, 0.6644, 0.5887], ["Ga", 0.8425, 0.176, 0.5883], ["N", 0.1679, 0.6751, 0.5692], ["N", 0.3262, 0.0015, 0.5725], ["N", 0.1645, 0.1762, 0.5749], ["N", 0.3429, 0.503, 0.5716], ["N", 0.4898, 0.831, 0.5747], ["N", 0.5058, 0.3393, 0.5738], ["N", 0.6724, 0.6781, 0.5742], ["N", 0.8361, 0.0062, 0.5736], ["N", 0.6648, 0.1629, 0.5748], ["N", 0.8376, 0.4982, 0.5762], ["N", 0.9968, 0.8331, 0.5743], ["N", 0.9984, 0.3338, 0.5695], ["Ga", 0.1669, 0.6676, 0.53], ["Ga", 0.333, 0.998, 0.5314], ["Ga", 0.1641, 0.1674, 0.5317], ["Ga", 0.3355, 0.5006, 0.5313], ["Ga", 0.499, 0.8332, 0.533], ["Ga", 0.5038, 0.3368, 0.532], ["Ga", 0.6679, 0.6691, 0.5331], ["Ga", 0.8332, 0.001, 0.5327], ["Ga", 0.6669, 0.1665, 0.5336], ["Ga", 0.8335, 0.4995, 0.5335], ["Ga", 0.999, 0.8325, 0.5328], ["Ga", 0.9986, 0.3323, 0.5302], ["N", 0.0, 0.5, 0.5187], ["N", 0.1667, 0.8333, 0.5187], ["N", 0.0, 0.0, 0.5187], ["N", 0.1667, 0.3333, 0.5187], ["N", 0.3333, 0.6667, 0.5187], ["N", 0.3333, 0.1667, 0.5187], ["N", 0.5, 0.5, 0.5187], ["N", 0.6667, 0.8333, 0.5187], ["N", 0.5, 0.0, 0.5187], ["N", 0.6667, 0.3333, 0.5187], ["N", 0.8333, 0.6667, 0.5187], ["N", 0.8333, 0.1667, 0.5187], ["Ga", 0.0, 0.5, 0.4778], ["Ga", 0.1667, 0.8333, 0.4778], ["Ga", 0.0, 0.0, 0.4778], ["Ga", 0.1667, 0.3333, 0.4778], ["Ga", 0.3333, 0.6667, 0.4778], ["Ga", 0.3333, 0.1667, 0.4778], ["Ga", 0.5, 0.5, 0.4778], ["Ga", 0.6667, 0.8333, 0.4778], ["Ga", 0.5, 0.0, 0.4778], ["Ga", 0.6667, 0.3333, 0.4778], ["Ga", 0.8333, 0.6667, 0.4778], ["Ga", 0.8333, 0.1667, 0.4778], ["N", 0.1667, 0.6667, 0.4644], ["N", 0.3333, 1.0, 0.4644], ["N", 0.1667, 0.1667, 0.4644], ["N", 0.3333, 0.5, 0.4644], ["N", 0.5, 0.8333, 0.4644], ["N", 0.5, 0.3333, 0.4644], ["N", 0.6667, 0.6667, 0.4644], ["N", 0.8333, 1.0, 0.4644], ["N", 0.6667, 0.1667, 0.4644], ["N", 0.8333, 0.5, 0.4644], ["N", 0.0, 0.8333, 0.4644], ["N", 1.0, 0.3333, 0.4644], ["Ga", 0.1667, 0.6667, 0.4235], ["Ga", 0.3333, 1.0, 0.4235], ["Ga", 0.1667, 0.1667, 0.4235], ["Ga", 0.3333, 0.5, 0.4235], ["Ga", 0.5, 0.8333, 0.4235], ["Ga", 0.5, 0.3333, 0.4235], ["Ga", 0.6667, 0.6667, 0.4235], ["Ga", 0.8333, 1.0, 0.4235], ["Ga", 0.6667, 0.1667, 0.4235], ["Ga", 0.8333, 0.5, 0.4235], ["Ga", 0.0, 0.8333, 0.4235], ["Ga", 1.0, 0.3333, 0.4235], ["N", 0.0, 0.5, 0.4102], ["N", 0.1667, 0.8333, 0.4102], ["N", 0.0, 0.0, 0.4102], ["N", 0.1667, 0.3333, 0.4102], ["N", 0.3333, 0.6667, 0.4102], ["N", 0.3333, 0.1667, 0.4102], ["N", 0.5, 0.5, 0.4102], ["N", 0.6667, 0.8333, 0.4102], ["N", 0.5, 0.0, 0.4102], ["N", 0.6667, 0.3333, 0.4102], ["N", 0.8333, 0.6667, 0.4102], ["N", 0.8333, 0.1667, 0.4102], ["Ga", 0.0, 0.5, 0.3693], ["Ga", 0.1667, 0.8333, 0.3693], ["Ga", 0.0, 0.0, 0.3693], ["Ga", 0.1667, 0.3333, 0.3693], ["Ga", 0.3333, 0.6667, 0.3693], ["Ga", 0.3333, 0.1667, 0.3693], ["Ga", 0.5, 0.5, 0.3693], ["Ga", 0.6667, 0.8333, 0.3693], ["Ga", 0.5, 0.0, 0.3693], ["Ga", 0.6667, 0.3333, 0.3693], ["Ga", 0.8333, 0.6667, 0.3693], ["Ga", 0.8333, 0.1667, 0.3693], ["N", 0.1667, 0.6667, 0.3559], ["N", 0.3333, 1.0, 0.3559], ["N", 0.1667, 0.1667, 0.3559], ["N", 0.3333, 0.5, 0.3559], ["N", 0.5, 0.8333, 0.3559], ["N", 0.5, 0.3333, 0.3559], ["N", 0.6667, 0.6667, 0.3559], ["N", 0.8333, 1.0, 0.3559], ["N", 0.6667, 0.1667, 0.3559], ["N", 0.8333, 0.5, 0.3559], ["N", 0.0, 0.8333, 0.3559], ["N", 1.0, 0.3333, 0.3559], ["H", 0.3333, 1.0, 0.3346], ["H", 0.1667, 0.1667, 0.3346], ["H", 0.3333, 0.5, 0.3346], ["H", 0.5, 0.8333, 0.3346], ["H", 0.6667, 0.6667, 0.3346], ["H", 0.6667, 0.1667, 0.3346], ["H", 0.8333, 0.5, 0.3346], ["H", 0.0, 0.8333, 0.3346], ["H", 1.0, 0.3333, 0.3346], ["Ga", 0.0032, 0.5023, 0.9958], ["Ga", 0.1669, 0.8306, 0.007], ["Ga", 0.0031, 0.0005, 0.001], ["Ga", 0.1619, 0.3291, 0.9988], ["Ga", 0.3456, 0.6611, 0.9961], ["Ga", 0.3313, 0.1694, 0.9996], ["Ga", 0.4952, 0.4995, 0.009], ["Ga", 0.67, 0.8364, 0.9999], ["Ga", 0.4963, 0.9966, 0.0005], ["Ga", 0.6694, 0.3315, 0.0083], ["Ga", 0.8236, 0.6575, 0.0012], ["Ga", 0.8361, 0.1664, 0.9988], ["N", 0.1738, 0.6648, 0.0109], ["N", 0.3313, 0.0026, 0.0135], ["N", 0.1672, 0.1673, 0.0139], ["N", 0.3259, 0.4932, 0.0148], ["N", 0.501, 0.832, 0.0129], ["N", 0.5017, 0.3332, 0.0142], ["N", 0.6645, 0.6671, 0.0147], ["N", 0.8361, 0.0008, 0.0133], ["N", 0.6654, 0.1625, 0.0135], ["N", 0.8371, 0.4995, 0.0136], ["N", 0.9946, 0.8252, 0.013], ["N", 0.9997, 0.3369, 0.0124], ["Ga", 0.1677, 0.6638, 0.0539], ["Ga", 0.3347, 0.0018, 0.0552], ["Ga", 0.1666, 0.1676, 0.0545], ["Ga", 0.3294, 0.4992, 0.0556], ["Ga", 0.4997, 0.8321, 0.0539], ["Ga", 0.4987, 0.3317, 0.0565], ["Ga", 0.6681, 0.6691, 0.0559], ["Ga", 0.8337, 0.0006, 0.0543], ["Ga", 0.6672, 0.1637, 0.0553], ["Ga", 0.8368, 0.5019, 0.0553], ["Ga", 0.9986, 0.8333, 0.0552], ["Ga", 1.0, 0.3338, 0.0534], ["N", 0.0, 0.5, 0.0677], ["N", 0.1667, 0.8333, 0.0677], ["N", 0.0, 0.0, 0.0677], ["N", 0.1667, 0.3333, 0.0677], ["N", 0.3333, 0.6667, 0.0677], ["N", 0.3333, 0.1667, 0.0677], ["N", 0.5, 0.5, 0.0677], ["N", 0.6667, 0.8333, 0.0677], ["N", 0.5, 0.0, 0.0677], ["N", 0.6667, 0.3333, 0.0677], ["N", 0.8333, 0.6667, 0.0677], ["N", 0.8333, 0.1667, 0.0677], ["Ga", 0.0, 0.5, 0.1086], ["Ga", 0.1667, 0.8333, 0.1086], ["Ga", 0.0, 0.0, 0.1086], ["Ga", 0.1667, 0.3333, 0.1086], ["Ga", 0.3333, 0.6667, 0.1086], ["Ga", 0.3333, 0.1667, 0.1086], ["Ga", 0.5, 0.5, 0.1086], ["Ga", 0.6667, 0.8333, 0.1086], ["Ga", 0.5, 0.0, 0.1086], ["Ga", 0.6667, 0.3333, 0.1086], ["Ga", 0.8333, 0.6667, 0.1086], ["Ga", 0.8333, 0.1667, 0.1086], ["N", 0.1667, 0.6667, 0.1219], ["N", 0.3333, 1.0, 0.1219], ["N", 0.1667, 0.1667, 0.1219], ["N", 0.3333, 0.5, 0.1219], ["N", 0.5, 0.8333, 0.1219], ["N", 0.5, 0.3333, 0.1219], ["N", 0.6667, 0.6667, 0.1219], ["N", 0.8333, 1.0, 0.1219], ["N", 0.6667, 0.1667, 0.1219], ["N", 0.8333, 0.5, 0.1219], ["N", 0.0, 0.8333, 0.1219], ["N", 1.0, 0.3333, 0.1219], ["Ga", 0.1667, 0.6667, 0.1628], ["Ga", 0.3333, 1.0, 0.1628], ["Ga", 0.1667, 0.1667, 0.1628], ["Ga", 0.3333, 0.5, 0.1628], ["Ga", 0.5, 0.8333, 0.1628], ["Ga", 0.5, 0.3333, 0.1628], ["Ga", 0.6667, 0.6667, 0.1628], ["Ga", 0.8333, 1.0, 0.1628], ["Ga", 0.6667, 0.1667, 0.1628], ["Ga", 0.8333, 0.5, 0.1628], ["Ga", 0.0, 0.8333, 0.1628], ["Ga", 1.0, 0.3333, 0.1628], ["N", 0.0, 0.5, 0.1762], ["N", 0.1667, 0.8333, 0.1762], ["N", 0.0, 0.0, 0.1762], ["N", 0.1667, 0.3333, 0.1762], ["N", 0.3333, 0.6667, 0.1762], ["N", 0.3333, 0.1667, 0.1762], ["N", 0.5, 0.5, 0.1762], ["N", 0.6667, 0.8333, 0.1762], ["N", 0.5, 0.0, 0.1762], ["N", 0.6667, 0.3333, 0.1762], ["N", 0.8333, 0.6667, 0.1762], ["N", 0.8333, 0.1667, 0.1762], ["Ga", 0.0, 0.5, 0.2171], ["Ga", 0.1667, 0.8333, 0.2171], ["Ga", 0.0, 0.0, 0.2171], ["Ga", 0.1667, 0.3333, 0.2171], ["Ga", 0.3333, 0.6667, 0.2171], ["Ga", 0.3333, 0.1667, 0.2171], ["Ga", 0.5, 0.5, 0.2171], ["Ga", 0.6667, 0.8333, 0.2171], ["Ga", 0.5, 0.0, 0.2171], ["Ga", 0.6667, 0.3333, 0.2171], ["Ga", 0.8333, 0.6667, 0.2171], ["Ga", 0.8333, 0.1667, 0.2171], ["N", 0.1667, 0.6667, 0.2305], ["N", 0.3333, 1.0, 0.2305], ["N", 0.1667, 0.1667, 0.2305], ["N", 0.3333, 0.5, 0.2305], ["N", 0.5, 0.8333, 0.2305], ["N", 0.5, 0.3333, 0.2305], ["N", 0.6667, 0.6667, 0.2305], ["N", 0.8333, 1.0, 0.2305], ["N", 0.6667, 0.1667, 0.2305], ["N", 0.8333, 0.5, 0.2305], ["N", 0.0, 0.8333, 0.2305], ["N", 1.0, 0.3333, 0.2305], ["H", 0.3333, 1.0, 0.2518], ["H", 0.1667, 0.1667, 0.2518], ["H", 0.3333, 0.5, 0.2518], ["H", 0.5, 0.8333, 0.2518], ["H", 0.6667, 0.6667, 0.2518], ["H", 0.6667, 0.1667, 0.2518], ["H", 0.8333, 0.5, 0.2518], ["H", 0.0, 0.8333, 0.2518], ["H", 1.0, 0.3333, 0.2518], ["Dy", 0.3266, 0.2431, 0.7569], ["Dy", 0.7256, 0.6136, 0.8789], ["Dy", 0.1708, 0.1634, 0.9341], ["O", 0.0074, 0.628, 0.6788], ["Dy", 0.4863, 0.163, 0.935], ["O", 0.4959, 0.544, 0.8584], ["O", 0.7368, 0.3407, 0.9338], ["Dy", 0.0208, 0.1419, 0.7913], ["O", 0.4603, 0.6889, 0.6706], ["O", 0.6717, 0.9025, 0.6259], ["O", 0.5607, 0.1778, 0.8547], ["O", 0.8968, 0.1073, 0.6874], ["Al", 0.3583, 0.9025, 0.7796], ["N", 0.3065, 0.1133, 0.8983], ["Dy", 0.3837, 0.6583, 0.8674], ["N", 0.1685, 0.5139, 0.6133], ["O", 0.2906, 0.7722, 0.6987], ["Dy", 0.778, 0.827, 0.8134], ["Dy", 0.7036, 0.0741, 0.76], ["N", 0.8927, 0.2298, 0.6261], ["O", 0.3664, 0.2618, 0.8362], ["O", 0.1574, 0.323, 0.9602], ["Dy", 0.7567, 0.95, 0.8815], ["Dy", 0.0684, 0.9839, 0.8658], ["O", 0.9618, 0.3427, 0.9085], ["N", 0.4084, 0.5613, 0.7345], ["Dy", 0.2301, 0.5361, 0.7625], ["Dy", 0.4779, 0.7756, 0.7146], ["O", 0.7884, 0.6036, 0.7483], ["O", 0.0807, 0.5231, 0.7307], ["O", 0.6859, 0.8517, 0.7378], ["Dy", 0.4166, 0.4489, 0.8135], ["Dy", 0.4103, 0.4113, 0.6955], ["O", 0.5498, 0.8783, 0.8595], ["O", 0.9007, 0.6791, 0.9167], ["N", 0.9372, 0.1522, 0.7485], ["Dy", 0.0172, 0.8309, 0.6505], ["O", 0.0865, 0.7891, 0.7272], ["O", 0.8175, 0.1674, 0.8635], ["N", 0.2862, 0.0307, 0.7729], ["O", 0.1427, 0.7724, 0.6233], ["Al", 0.834, 0.5301, 0.9404], ["N", 0.3143, 0.719, 0.9062], ["O", 0.7792, 0.0182, 0.8016], ["O", 0.6563, 0.7593, 0.9097], ["N", 0.584, 0.4423, 0.9099], ["O", 0.1011, 0.4025, 0.673], ["Dy", 0.8321, 0.6272, 0.7022], ["Dy", 0.4027, 0.3285, 0.8801], ["O", 0.0156, 0.9968, 0.6262], ["Dy", 0.0356, 0.1766, 0.6516], ["N", 0.2275, 0.3556, 0.7856], ["Dy", 0.0481, 0.7818, 0.7716], ["Dy", 0.7527, 0.4185, 0.7748], ["Dy", 0.3198, 0.8279, 0.6515], ["N", 0.9888, 0.5094, 0.9557], ["O", 0.6854, 0.8252, 0.9617], ["Dy", 0.3248, 0.9817, 0.7176], ["Dy", 0.9628, 0.442, 0.6475], ["O", 0.7639, 0.61, 0.9634], ["Dy", 0.054, 0.303, 0.8697], ["Al", 0.8847, 0.3195, 0.942], ["N", 0.3989, 0.2253, 0.7155], ["Dy", 0.9519, 0.3043, 0.7119], ["N", 0.8379, 0.8324, 0.8577], ["Dy", 0.0342, 0.6155, 0.8384], ["Dy", 0.8663, 0.8504, 0.9371], ["O", 0.8092, 0.3077, 0.6798], ["Dy", 0.6128, 0.641, 0.7553], ["Dy", 0.4045, 0.9795, 0.8752], ["O", 0.4324, 0.9585, 0.8145], ["O", 0.9215, 0.5891, 0.7999], ["Dy", 0.3133, 0.4964, 0.6441], ["N", 0.647, 0.3177, 0.6314], ["O", 0.2157, 0.7253, 0.7842], ["O", 0.6721, 0.2135, 0.7959], ["O", 0.581, 0.6587, 0.7986], ["N", 0.3914, 0.631, 0.9592], ["N", 0.526, 0.5348, 0.6278], ["Dy", 0.6564, 0.0687, 0.8293], ["O", 0.4774, 0.9935, 0.9626], ["O", 0.0294, 0.9931, 0.9632], ["Dy", 0.5063, 0.8501, 0.9361], ["O", 0.1473, 0.8183, 0.8632], ["O", 0.5715, 0.0566, 0.9069], ["O", 0.2373, 0.3647, 0.9009], ["O", 0.7564, 0.2877, 0.7395], ["O", 0.8323, 0.1701, 0.961], ["O", 0.9724, 0.0245, 0.905], ["Dy", 0.1978, 0.5007, 0.9326], ["Dy", 0.3906, 0.1559, 0.6521], ["N", 0.4578, 0.0104, 0.6275], ["N", 0.6301, 0.4739, 0.6819], ["Dy", 0.4519, 0.1668, 0.81], ["O", 0.8475, 0.5049, 0.8648], ["O", 0.057, 0.1447, 0.8428], ["N", 0.2789, 0.2868, 0.6577], ["O", 0.8133, 0.647, 0.6296], ["O", 0.5242, 0.3706, 0.7829], ["O", 0.3542, 0.2076, 0.9621], ["Dy", 0.7377, 0.2936, 0.8848], ["Al", 0.6499, 0.4781, 0.642], ["O", 0.2311, 0.9556, 0.6704], ["Dy", 0.6275, 0.2789, 0.7032], ["Dy", 0.679, 0.1196, 0.6468], ["Dy", 0.1345, 0.7608, 0.9088], ["N", 0.2546, 0.9859, 0.9143], ["O", 0.1619, 0.5182, 0.8508], ["Dy", 0.5583, 0.5777, 0.9414], ["Dy", 0.8917, 0.9693, 0.7182], ["Al", 0.1175, 0.6654, 0.7085], ["N", 0.8533, 0.8119, 0.6835], ["Dy", 0.6675, 0.7436, 0.6514], ["N", 0.4677, 0.928, 0.7483], ["O", 0.5161, 0.0724, 0.6847], ["O", 0.9619, 0.909, 0.7881]]}, "structure_after_r2scan": {"lattice_angstrom": [[9.567, 5.524, 0.0], [-9.567, 5.524, 0.0], [0.0, 0.0, 47.85]], "sites_fractional": [["Ga", 0.021, 0.5056, 0.5835], ["Ga", 0.1657, 0.8298, 0.585], ["Ga", 0.0001, 0.0012, 0.5865], ["Ga", 0.1675, 0.3523, 0.5846], ["Ga", 0.3197, 0.6552, 0.5847], ["Ga", 0.3352, 0.1744, 0.5792], ["Ga", 0.5094, 0.5101, 0.5877], ["Ga", 0.6692, 0.8468, 0.5876], ["Ga", 0.4952, 0.9992, 0.5901], ["Ga", 0.6669, 0.3251, 0.5906], ["Ga", 0.8325, 0.6636, 0.5883], ["Ga", 0.8434, 0.1754, 0.5884], ["N", 0.1705, 0.6744, 0.5688], ["N", 0.3301, 0.0027, 0.573], ["N", 0.1664, 0.1758, 0.5739], ["N", 0.3429, 0.5021, 0.5713], ["N", 0.4925, 0.8301, 0.5746], ["N", 0.507, 0.3392, 0.5732], ["N", 0.6749, 0.6776, 0.5736], ["N", 0.8385, 0.007, 0.5729], ["N", 0.6666, 0.1621, 0.5745], ["N", 0.8397, 0.4981, 0.5757], ["N", 0.9986, 0.8323, 0.5738], ["N", 0.0003, 0.3341, 0.5696], ["Ga", 0.1671, 0.6674, 0.5298], ["Ga", 0.3337, 0.9984, 0.5318], ["Ga", 0.1645, 0.1678, 0.5318], ["Ga", 0.3353, 0.5004, 0.5313], ["Ga", 0.4991, 0.8331, 0.5332], ["Ga", 0.5037, 0.3367, 0.5321], ["Ga", 0.6684, 0.6692, 0.533], ["Ga", 0.8334, 0.0013, 0.5326], ["Ga", 0.6669, 0.1661, 0.5337], ["Ga", 0.8339, 0.4994, 0.5335], ["Ga", 0.9988, 0.8322, 0.5327], ["Ga", 0.9988, 0.3323, 0.5305], ["N", 0.0, 0.5, 0.5187], ["N", 0.1667, 0.8333, 0.5187], ["N", 0.0, 0.0, 0.5187], ["N", 0.1667, 0.3333, 0.5187], ["N", 0.3333, 0.6667, 0.5187], ["N", 0.3333, 0.1667, 0.5187], ["N", 0.5, 0.5, 0.5187], ["N", 0.6667, 0.8333, 0.5187], ["N", 0.5, 0.0, 0.5187], ["N", 0.6667, 0.3333, 0.5187], ["N", 0.8333, 0.6667, 0.5187], ["N", 0.8333, 0.1667, 0.5187], ["Ga", 0.0, 0.5, 0.4778], ["Ga", 0.1667, 0.8333, 0.4778], ["Ga", 0.0, 0.0, 0.4778], ["Ga", 0.1667, 0.3333, 0.4778], ["Ga", 0.3333, 0.6667, 0.4778], ["Ga", 0.3333, 0.1667, 0.4778], ["Ga", 0.5, 0.5, 0.4778], ["Ga", 0.6667, 0.8333, 0.4778], ["Ga", 0.5, 0.0, 0.4778], ["Ga", 0.6667, 0.3333, 0.4778], ["Ga", 0.8333, 0.6667, 0.4778], ["Ga", 0.8333, 0.1667, 0.4778], ["N", 0.1667, 0.6667, 0.4644], ["N", 0.3333, 1.0, 0.4644], ["N", 0.1667, 0.1667, 0.4644], ["N", 0.3333, 0.5, 0.4644], ["N", 0.5, 0.8333, 0.4644], ["N", 0.5, 0.3333, 0.4644], ["N", 0.6667, 0.6667, 0.4644], ["N", 0.8333, 1.0, 0.4644], ["N", 0.6667, 0.1667, 0.4644], ["N", 0.8333, 0.5, 0.4644], ["N", 0.0, 0.8333, 0.4644], ["N", 1.0, 0.3333, 0.4644], ["Ga", 0.1667, 0.6667, 0.4235], ["Ga", 0.3333, 1.0, 0.4235], ["Ga", 0.1667, 0.1667, 0.4235], ["Ga", 0.3333, 0.5, 0.4235], ["Ga", 0.5, 0.8333, 0.4235], ["Ga", 0.5, 0.3333, 0.4235], ["Ga", 0.6667, 0.6667, 0.4235], ["Ga", 0.8333, 1.0, 0.4235], ["Ga", 0.6667, 0.1667, 0.4235], ["Ga", 0.8333, 0.5, 0.4235], ["Ga", 0.0, 0.8333, 0.4235], ["Ga", 1.0, 0.3333, 0.4235], ["N", 0.0, 0.5, 0.4102], ["N", 0.1667, 0.8333, 0.4102], ["N", 0.0, 0.0, 0.4102], ["N", 0.1667, 0.3333, 0.4102], ["N", 0.3333, 0.6667, 0.4102], ["N", 0.3333, 0.1667, 0.4102], ["N", 0.5, 0.5, 0.4102], ["N", 0.6667, 0.8333, 0.4102], ["N", 0.5, 0.0, 0.4102], ["N", 0.6667, 0.3333, 0.4102], ["N", 0.8333, 0.6667, 0.4102], ["N", 0.8333, 0.1667, 0.4102], ["Ga", 0.0, 0.5, 0.3693], ["Ga", 0.1667, 0.8333, 0.3693], ["Ga", 0.0, 0.0, 0.3693], ["Ga", 0.1667, 0.3333, 0.3693], ["Ga", 0.3333, 0.6667, 0.3693], ["Ga", 0.3333, 0.1667, 0.3693], ["Ga", 0.5, 0.5, 0.3693], ["Ga", 0.6667, 0.8333, 0.3693], ["Ga", 0.5, 0.0, 0.3693], ["Ga", 0.6667, 0.3333, 0.3693], ["Ga", 0.8333, 0.6667, 0.3693], ["Ga", 0.8333, 0.1667, 0.3693], ["N", 0.1667, 0.6667, 0.3559], ["N", 0.3333, 1.0, 0.3559], ["N", 0.1667, 0.1667, 0.3559], ["N", 0.3333, 0.5, 0.3559], ["N", 0.5, 0.8333, 0.3559], ["N", 0.5, 0.3333, 0.3559], ["N", 0.6667, 0.6667, 0.3559], ["N", 0.8333, 1.0, 0.3559], ["N", 0.6667, 0.1667, 0.3559], ["N", 0.8333, 0.5, 0.3559], ["N", 0.0, 0.8333, 0.3559], ["N", 1.0, 0.3333, 0.3559], ["H", 0.3333, 1.0, 0.3346], ["H", 0.1667, 0.1667, 0.3346], ["H", 0.3333, 0.5, 0.3346], ["H", 0.5, 0.8333, 0.3346], ["H", 0.6667, 0.6667, 0.3346], ["H", 0.6667, 0.1667, 0.3346], ["H", 0.8333, 0.5, 0.3346], ["H", 0.0, 0.8333, 0.3346], ["H", 1.0, 0.3333, 0.3346], ["Ga", 0.9991, 0.5002, 0.9968], ["Ga", 0.1662, 0.8307, 0.007], ["Ga", 0.998, 0.9968, 0.002], ["Ga", 0.1683, 0.3342, 0.998], ["Ga", 0.3413, 0.6589, 0.9972], ["Ga", 0.3302, 0.1677, 0.0002], ["Ga", 0.499, 0.497, 0.9939], ["Ga", 0.6646, 0.8311, 0.9996], ["Ga", 0.4962, 0.9994, 0.0003], ["Ga", 0.665, 0.3306, 0.0082], ["Ga", 0.823, 0.6594, 0.0027], ["Ga", 0.8346, 0.1647, 0.9993], ["N", 0.1687, 0.6634, 0.0119], ["N", 0.3301, 0.0008, 0.0142], ["N", 0.1636, 0.1658, 0.0135], ["N", 0.332, 0.4938, 0.0136], ["N", 0.4985, 0.8335, 0.013], ["N", 0.4981, 0.3297, 0.014], ["N", 0.6623, 0.666, 0.0142], ["N", 0.832, 0.9987, 0.0136], ["N", 0.6663, 0.1634, 0.0138], ["N", 0.8346, 0.4977, 0.0142], ["N", 0.9961, 0.8263, 0.0142], ["N", 0.0006, 0.3354, 0.0122], ["Ga", 0.1677, 0.6636, 0.0539], ["Ga", 0.3347, 0.0021, 0.0551], ["Ga", 0.1665, 0.1683, 0.0541], ["Ga", 0.3331, 0.4987, 0.0533], ["Ga", 0.4995, 0.832, 0.0536], ["Ga", 0.4978, 0.3343, 0.0546], ["Ga", 0.6642, 0.6663, 0.054], ["Ga", 0.832, 0.9993, 0.0541], ["Ga", 0.667, 0.1644, 0.055], ["Ga", 0.8358, 0.5013, 0.0552], ["Ga", 0.9982, 0.8327, 0.0554], ["Ga", 0.0013, 0.334, 0.0531], ["N", 0.0, 0.5, 0.0677], ["N", 0.1667, 0.8333, 0.0677], ["N", 0.0, 0.0, 0.0677], ["N", 0.1667, 0.3333, 0.0677], ["N", 0.3333, 0.6667, 0.0677], ["N", 0.3333, 0.1667, 0.0677], ["N", 0.5, 0.5, 0.0677], ["N", 0.6667, 0.8333, 0.0677], ["N", 0.5, 0.0, 0.0677], ["N", 0.6667, 0.3333, 0.0677], ["N", 0.8333, 0.6667, 0.0677], ["N", 0.8333, 0.1667, 0.0677], ["Ga", 0.0, 0.5, 0.1086], ["Ga", 0.1667, 0.8333, 0.1086], ["Ga", 0.0, 0.0, 0.1086], ["Ga", 0.1667, 0.3333, 0.1086], ["Ga", 0.3333, 0.6667, 0.1086], ["Ga", 0.3333, 0.1667, 0.1086], ["Ga", 0.5, 0.5, 0.1086], ["Ga", 0.6667, 0.8333, 0.1086], ["Ga", 0.5, 0.0, 0.1086], ["Ga", 0.6667, 0.3333, 0.1086], ["Ga", 0.8333, 0.6667, 0.1086], ["Ga", 0.8333, 0.1667, 0.1086], ["N", 0.1667, 0.6667, 0.1219], ["N", 0.3333, 1.0, 0.1219], ["N", 0.1667, 0.1667, 0.1219], ["N", 0.3333, 0.5, 0.1219], ["N", 0.5, 0.8333, 0.1219], ["N", 0.5, 0.3333, 0.1219], ["N", 0.6667, 0.6667, 0.1219], ["N", 0.8333, 1.0, 0.1219], ["N", 0.6667, 0.1667, 0.1219], ["N", 0.8333, 0.5, 0.1219], ["N", 0.0, 0.8333, 0.1219], ["N", 1.0, 0.3333, 0.1219], ["Ga", 0.1667, 0.6667, 0.1628], ["Ga", 0.3333, 1.0, 0.1628], ["Ga", 0.1667, 0.1667, 0.1628], ["Ga", 0.3333, 0.5, 0.1628], ["Ga", 0.5, 0.8333, 0.1628], ["Ga", 0.5, 0.3333, 0.1628], ["Ga", 0.6667, 0.6667, 0.1628], ["Ga", 0.8333, 1.0, 0.1628], ["Ga", 0.6667, 0.1667, 0.1628], ["Ga", 0.8333, 0.5, 0.1628], ["Ga", 0.0, 0.8333, 0.1628], ["Ga", 1.0, 0.3333, 0.1628], ["N", 0.0, 0.5, 0.1762], ["N", 0.1667, 0.8333, 0.1762], ["N", 0.0, 0.0, 0.1762], ["N", 0.1667, 0.3333, 0.1762], ["N", 0.3333, 0.6667, 0.1762], ["N", 0.3333, 0.1667, 0.1762], ["N", 0.5, 0.5, 0.1762], ["N", 0.6667, 0.8333, 0.1762], ["N", 0.5, 0.0, 0.1762], ["N", 0.6667, 0.3333, 0.1762], ["N", 0.8333, 0.6667, 0.1762], ["N", 0.8333, 0.1667, 0.1762], ["Ga", 0.0, 0.5, 0.2171], ["Ga", 0.1667, 0.8333, 0.2171], ["Ga", 0.0, 0.0, 0.2171], ["Ga", 0.1667, 0.3333, 0.2171], ["Ga", 0.3333, 0.6667, 0.2171], ["Ga", 0.3333, 0.1667, 0.2171], ["Ga", 0.5, 0.5, 0.2171], ["Ga", 0.6667, 0.8333, 0.2171], ["Ga", 0.5, 0.0, 0.2171], ["Ga", 0.6667, 0.3333, 0.2171], ["Ga", 0.8333, 0.6667, 0.2171], ["Ga", 0.8333, 0.1667, 0.2171], ["N", 0.1667, 0.6667, 0.2305], ["N", 0.3333, 1.0, 0.2305], ["N", 0.1667, 0.1667, 0.2305], ["N", 0.3333, 0.5, 0.2305], ["N", 0.5, 0.8333, 0.2305], ["N", 0.5, 0.3333, 0.2305], ["N", 0.6667, 0.6667, 0.2305], ["N", 0.8333, 1.0, 0.2305], ["N", 0.6667, 0.1667, 0.2305], ["N", 0.8333, 0.5, 0.2305], ["N", 0.0, 0.8333, 0.2305], ["N", 1.0, 0.3333, 0.2305], ["H", 0.3333, 1.0, 0.2518], ["H", 0.1667, 0.1667, 0.2518], ["H", 0.3333, 0.5, 0.2518], ["H", 0.5, 0.8333, 0.2518], ["H", 0.6667, 0.6667, 0.2518], ["H", 0.6667, 0.1667, 0.2518], ["H", 0.8333, 0.5, 0.2518], ["H", 0.0, 0.8333, 0.2518], ["H", 1.0, 0.3333, 0.2518], ["Dy", 0.3343, 0.223, 0.7576], ["Dy", 0.6949, 0.5842, 0.8791], ["Dy", 0.1432, 0.1365, 0.9372], ["O", 0.0218, 0.6326, 0.6765], ["Dy", 0.4815, 0.1858, 0.9334], ["O", 0.478, 0.5256, 0.8558], ["O", 0.7252, 0.3429, 0.9356], ["Dy", 0.0242, 0.1326, 0.7865], ["O", 0.4579, 0.6979, 0.6672], ["O", 0.6862, 0.9015, 0.6248], ["O", 0.5541, 0.1351, 0.8518], ["O", 0.8627, 0.0932, 0.6848], ["Al", 0.39, 0.8944, 0.7716], ["N", 0.2849, 0.1011, 0.8997], ["Dy", 0.3589, 0.6309, 0.8702], ["N", 0.1724, 0.5157, 0.6133], ["O", 0.2923, 0.7696, 0.6994], ["Dy", 0.8012, 0.8107, 0.8104], ["Dy", 0.7137, 0.0771, 0.7612], ["N", 0.8951, 0.2299, 0.6258], ["O", 0.3979, 0.2556, 0.8336], ["O", 0.1634, 0.3268, 0.9587], ["Dy", 0.7424, 0.9194, 0.8821], ["Dy", 0.0627, 0.9694, 0.872], ["O", 0.9449, 0.3355, 0.9095], ["N", 0.4032, 0.5486, 0.7311], ["Dy", 0.2296, 0.5146, 0.7592], ["Dy", 0.482, 0.7637, 0.7129], ["O", 0.7386, 0.5203, 0.7382], ["O", 0.0812, 0.5108, 0.7279], ["O", 0.6908, 0.8099, 0.7328], ["Dy", 0.4323, 0.4379, 0.8119], ["Dy", 0.4006, 0.397, 0.6944], ["O", 0.5314, 0.8591, 0.8611], ["O", 0.8743, 0.6499, 0.9138], ["N", 0.9431, 0.1434, 0.7457], ["Dy", 0.0274, 0.8361, 0.6487], ["O", 0.0582, 0.7612, 0.7272], ["O", 0.8173, 0.1481, 0.8645], ["N", 0.3055, 0.0111, 0.7681], ["O", 0.1476, 0.7702, 0.6218], ["Al", 0.8329, 0.5295, 0.9423], ["N", 0.3041, 0.7312, 0.9052], ["O", 0.7958, 0.0031, 0.8004], ["O", 0.6344, 0.7259, 0.9089], ["N", 0.5414, 0.4041, 0.9082], ["O", 0.0973, 0.3876, 0.6718], ["Dy", 0.8412, 0.6285, 0.6984], ["Dy", 0.3591, 0.3013, 0.876], ["O", 0.0227, 0.999, 0.6245], ["Dy", 0.0268, 0.1655, 0.6513], ["N", 0.2387, 0.3395, 0.7837], ["Dy", 0.091, 0.797, 0.7712], ["Dy", 0.7663, 0.4137, 0.7743], ["Dy", 0.3177, 0.8158, 0.651], ["N", 0.9805, 0.5038, 0.9567], ["O", 0.6682, 0.8333, 0.961], ["Dy", 0.3504, 0.9895, 0.7146], ["Dy", 0.9707, 0.4441, 0.6472], ["O", 0.7975, 0.6342, 0.9645], ["Dy", 0.0462, 0.3057, 0.8727], ["Al", 0.8695, 0.3148, 0.9428], ["N", 0.4029, 0.226, 0.7151], ["Dy", 0.9462, 0.2965, 0.7108], ["N", 0.8286, 0.8187, 0.8563], ["Dy", 0.0038, 0.5988, 0.8403], ["Dy", 0.8323, 0.8195, 0.9391], ["O", 0.8127, 0.3258, 0.68], ["Dy", 0.6059, 0.6039, 0.7511], ["Dy", 0.3935, 0.955, 0.8776], ["O", 0.4747, 0.9465, 0.8039], ["O", 0.9349, 0.6035, 0.7974], ["Dy", 0.3137, 0.4901, 0.6437], ["N", 0.6437, 0.3145, 0.6299], ["O", 0.2495, 0.7181, 0.7737], ["O", 0.7011, 0.2136, 0.7971], ["O", 0.6119, 0.6356, 0.795], ["N", 0.3613, 0.6465, 0.9588], ["N", 0.5259, 0.5342, 0.6265], ["Dy", 0.6607, 0.036, 0.8296], ["O", 0.4783, 0.009, 0.9628], ["O", 0.0016, 0.9739, 0.9643], ["Dy", 0.494, 0.8545, 0.9384], ["O", 0.1266, 0.7994, 0.8621], ["O", 0.5562, 0.0637, 0.9076], ["O", 0.2686, 0.4312, 0.9004], ["O", 0.7673, 0.2774, 0.7402], ["O", 0.8286, 0.1694, 0.9617], ["O", 0.9449, 0.9966, 0.9072], ["Dy", 0.1772, 0.5117, 0.9341], ["Dy", 0.4049, 0.1558, 0.6524], ["N", 0.4665, 0.0026, 0.6285], ["N", 0.6257, 0.478, 0.6798], ["Dy", 0.4764, 0.1519, 0.8083], ["O", 0.8096, 0.4739, 0.8624], ["O", 0.126, 0.1796, 0.8579], ["N", 0.2757, 0.2757, 0.6557], ["O", 0.8158, 0.6457, 0.6285], ["O", 0.5338, 0.3472, 0.7809], ["O", 0.3251, 0.1751, 0.9621], ["Dy", 0.7191, 0.264, 0.8835], ["Al", 0.6477, 0.4752, 0.6408], ["O", 0.2409, 0.9524, 0.6694], ["Dy", 0.64, 0.3032, 0.7066], ["Dy", 0.6866, 0.124, 0.6494], ["Dy", 0.1109, 0.7484, 0.9079], ["N", 0.2102, 0.965, 0.9113], ["O", 0.138, 0.5117, 0.852], ["Dy", 0.4789, 0.5324, 0.9347], ["Dy", 0.885, 0.9602, 0.7146], ["Al", 0.1181, 0.6607, 0.7084], ["N", 0.8657, 0.817, 0.68], ["Dy", 0.6682, 0.7406, 0.6507], ["N", 0.504, 0.9416, 0.7408], ["O", 0.5285, 0.1011, 0.6842], ["O", 0.9945, 0.9191, 0.7867]]}, "definitions": "The barrier for holes is the channel's valence edge less the insulator's, and that for electrons is the insulator's conduction edge less the channel's. By our own rule, the glass's valence edge passes over one filled level for every 20 anions, which in oxides usually puts it 0.2 to 0.7 eV under the highest, and with nitrogen can put it further. Its conduction edge passes over up to as many empty levels that are spread over fewer than ten atoms.", "run_times": ["r²SCAN and HSE06 on the channel's crystal in our DFT code (4 atoms): 11 s on 16 vCPUs (Intel Xeon).", "melt, quench and vibrations of the glass with PET-MAD, 6 runs (99 atoms): 1,153 to 1,555 s each on 4 vCPUs (AMD EPYC).", "r²SCAN relaxation of the glass in our DFT code, 6 runs (99 atoms): 160 to 822 s each on 16 vCPUs (Intel Xeon).", "levels of the glass in our DFT code, once with HSE06 and twice with dielectric-dependent PBE0, 6 runs (99 atoms): 350 to 639 s each on 16 vCPUs (Intel Xeon).", "melt and quench of the insulator on the channel with PET-MAD, 10 runs (284 atoms): 993 to 1,616 s each on 16 vCPUs (AMD EPYC, Intel Xeon).", "r²SCAN relaxation of the stack in our DFT code, 10 runs (374 atoms): 540 to 2,486 s each on 16 vCPUs (Intel Xeon)."]}